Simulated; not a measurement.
{"formula": "SrMg3SiN4", "space_group": "I4_1/a", "property": "point defect", "of": {"defect": "O on N's site", "site": ["N", "16f", 0.0934, 0.086, 0.9485]}, "method": {"name": "r²SCAN supercell at one k-point, searched from several starting structures in PBEsol, relaxed in VASP, given its energies by single points in our DFT code, corrected for its size, and set against HSE06's band edges", "program": "VASP 6.6.1 for the supercells' structures, with our DFT code for their energies, our DFT code for the band edges and the permittivity, and pydefect 0.10.1 for the correction", "known_error": "Twenty donors' levels were 0.15 eV from measured ones on average, but the seven deeper than 0.1 eV were 0.4 off and the worst 1.4; formation energies were 0.5 eV off for Schottky and Frenkel pairs, nearly all in halides, and a like calculation of neutral oxygen vacancies was 0.8 eV off. All those tests but the oxygen vacancies' had VASP's energies for the supercells, and not our DFT code's. The cells weren't relaxed again in our DFT code, which would usually change the energies only slightly."}, "notes": ["The remaining notes are on the crystal's structure and ground state.", "The gap in r²SCAN is typically 20 to 30% too narrow, by our tests."], "caution": "Some of these results are doubtful; see the notes after them.", "structure": {"origin_choice": 2, "cell": {"a": 11.519, "c": 13.543}, "sites": [["Sr", "16f", 0.2393, 0.0113, 0.3248], ["Mg", "16f", 0.0032, 0.3898, 0.8204], ["Mg", "16f", 0.0213, 0.4104, 0.5604], ["Mg", "16f", 0.0264, 0.4044, 0.0621], ["Si", "16f", 0.0358, 0.427, 0.3064], ["N", "16f", 0.0436, 0.096, 0.4171], ["N", "16f", 0.0531, 0.0767, 0.2001], ["N", "16f", 0.0804, 0.0749, 0.6856], ["N", "16f", 0.0934, 0.086, 0.9485]], "relaxed_in": "r²SCAN", "starting_structure": "a measured one from the Crystallography Open Database"}, "values": {"host_band_gap_eV": 3.76, "stable_charges": null, "transition_levels": [{"charges": "+1/0", "above_valence_band_eV": null, "below_conduction_band_eV": null}], "formation_energy_with_fermi_level_at_valence_band_top_eV": {"+1": -1.51, "0": null}, "formation_energy_with_fermi_level_in_mid_gap_eV": 0.37, "growth_for_these_energies": {"favours_the_defect": "most", "chemical_potentials_from_elements_at_0_K_eV": {"O": -5.71, "N": -2.18}, "in_equilibrium_with": ["solid MgO from the Materials Project", "solid SrMgSi (structure by analogy)", "solid SrSiN₂ from the Materials Project"]}}, "ground_state": {"method": "r²SCAN", "program": "our DFT code", "energy_above_hull_meV_per_atom": 0, "magnetic_order": "none"}, "notes_on_the_results": {"notes": ["Charges from +1 to −1 were calculated, in a supercell of 72 atoms whose images lie 10.6 Å apart. There, at one mean-value k-point, away from Γ, VASP relaxed 13 defect structures with PBEsol, and then, with r²SCAN, the best at each charge that the defect held. A relaxation stops, often at its first step in the second functional, once it is predicted to gain under 4 meV more in the first or 8 meV in the second, and that gain is counted. One that runs out of steps may have up to 50 meV left. The size correction (after Kumagai and Oba) uses a static permittivity of 16.7 to 17.1 by axis. Of three sites it is on the one that is lowest at a charge of +1, by 0.04 and 0.06 eV in PBEsol. Its other charges were started only there, and on another site its levels may differ. Of the four sites that N has, only three were calculated.", "Aligned by the mean electrostatic potential, HSE06's valence-band top lies 0.59 eV below r²SCAN's, and its conduction-band bottom level with r²SCAN's, whose gap is 3.17 eV with the supercell's settings. Unless it is said below, a deep level stays put while those edges move, so its depth changes by that edge's shift.", "The formation energies and levels are from single points in our DFT code with r²SCAN, at the same k-point, on the structures that VASP relaxed: the perfect cell's and the defect's at charges of +1, 0 and −1. The elements' energies are our DFT code's too, as the chemical potentials are. The structures, the spins, the orbitals that decide which states count and the trapped electron's binding are VASP's. So are r²SCAN's own gap and band edges above.", "The level (+1/0) isn't settled: at a charge of 0, the search for a trapped electron found only one that has at most a quarter of its orbital on any one atom, and whose depth this method can't give. Whatever that state's energy, the charges +1 and −1 cross 3.62 eV above the valence-band top and 0.14 eV below the conduction-band bottom, so the donor level is at least that deep.", "At a charge of +1, it has 1 Si at 1.74 Å, 2 Mg at 2.06 Å and 1 Sr at 2.72 Å, where N had 1 Si at 1.76 Å, 3 Mg at 2.07 to 2.23 Å and 1 Sr at 2.64 Å (of which 1 Mg is now 2.75 Å away). At a charge of −1, it has 1 Si at 1.77 Å, 2 Mg at 2.00 to 2.04 Å and 1 Sr at 2.81 Å, where N had 1 Si at 1.76 Å, 3 Mg at 2.07 to 2.23 Å and 1 Sr at 2.64 Å (of which 1 Mg is now 2.46 Å away).", "These further numbers aren't settled. A state at a charge of 0 isn't counted, since a carrier might trap itself more deeply. If it is counted, then by r²SCAN's own states, at +1, 0 and −1, (+1/0) lies 0.27 eV below the conduction-band bottom, and (0/−1) lies 0.01 eV below the conduction-band bottom. At a charge of 0 the search for a trapped electron found one that is bound by 0.54 eV, but only 13% of it lies on its leading atom. The distortion that traps the electron costs 1.17 eV, so that its light would peak at 2.05 eV.", "Whether a charge more negative than 0 is stable isn't known, since that turns on an energy that this method can't give.", "These numbers aren't settled, and are only for information. The charges that came out stable are +1 and −1. With the Fermi level at the valence-band top, the formation energy came out at 2.23 eV or less at a charge of 0 and 5.73 eV at −1. A bound isn't a run's energy, but that of the next charge with a weakly bound carrier added. Counted from the valence-band top, the runs put the level (+1/−1) at 3.62 eV.", "N₂ and O₂ are taken as no richer than at 1000 K and 1 bar, and all else is at 0 K. With the Fermi level less than 1.51 eV above the valence-band top its energy is below zero, so it would form until it had pushed the Fermi level back.", "Only the nearest neighbours are listed, so longer bonds may be left out. HSE06 often makes so wide a gap too narrow, by a few tenths of an eV or, in the widest, by over 2 eV, so levels may lie further from one edge or both than is given, and one just inside the true gap may be missed. The edges' error also passes into the formation energies of charged states, and of those with a shallow or localised carrier."]}, "run_times": {"this_property": ["Our DFT code, r²SCAN single point, 5 runs (72 atoms): from 28 s (16 k-points) to 86 s (1 k-point, spin-polarised) on 4 vCPUs (Intel Xeon), summing to 4.5 min.", "Our DFT code, HSE06 single point with band energies (72 atoms, 2×2×2 k-mesh, bands at 2 k-points): 3.5 min on 32 vCPUs (AMD EPYC).", "Our DFT code, r²SCAN single point with band energies (72 atoms, 3×3×3 k-mesh, bands at 4 k-points): 13 s on 16 vCPUs (AMD EPYC).", "Our DFT code, r²SCAN DFPT Γ-point phonons, permittivity and Born charges with their ground state (72 atoms, 16 k-points, further k-points of its own for the field's response): 5.7 min on 16 vCPUs (AMD EPYC).", "pydefect, finite-size charge corrections, 15 runs: 2 to 3 s each on 4 vCPUs (AMD EPYC), summing to 36 s.", "Its runs, timed or not, include those on the perfect crystal, and any on an element, but not those behind its hull of competing phases."]}}